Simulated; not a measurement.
{"step": "Al(CH3CH(CH2)CH3)3* → Al(CH3CH(CH2)CH3)2* + CH3CH(CH2)CH3*", "covered_by": "dmbd*, 2 in the cell, or 1.2 a nm²", "abbreviations": {"CH3CH(CH2)CH3": "isobutyl, C4H9", "dmbd": "2,3-dimethylbutadiene, C6H10"}, "face": "RuAl(100)", "about": "Part of a network of reactions for the thermal atomic layer deposition of RuAl on itself. The slab was cut from the crystal at rev-vdW-DF2's lattice (a = 2.993 Å), and is 8.8 Å thick, with its lowest 57% of atoms held and Al outermost. In rev-vdW-DF2 it had the lowest surface energy of 8 endings of 5 low-index faces that aren't polar, each in its smallest cell, at chemical potentials midway between those of the film's equilibria with its two neighbouring solids. In rev-vdW-DF2's tests of this slab with Cl, CO and an adatom, a finer k-mesh than the energies' moved an energy of adsorption by up to 0.02 eV (0.9%), a wider cell (where the site was the same) by 0.02 eV (0.9%), and more held layers by 0.02 eV (1.2%), where the percentages are of those energies' mean size.", "method": "Plane-wave PAW DFT in our DFT code. rev-vdW-DF2 made the structures and vibrations, from starts that learned potentials proposed, and r²SCAN+rVV10, optB88-vdW and RPBE are single points on those structures. optB88-vdW is close kin to rev-vdW-DF2, so their agreement shows little. RPBE has no dispersion, so it binds large fragments too weakly, to the slab and to each other. A star marks what is adsorbed. Energies are electronic, with no zero-point energy unless they say so. PET-MAD ran with D3 dispersion. The slab is Al72Ru54, with its lowest 72 atoms held, in a cell of 1.61 nm² by 30 Å, with a dipole correction. Its k-mesh is 2×2 shifted for structures and 3×3 for energies, which are extrapolated from a Gaussian smearing of 0.2 eV. Each energy had a search for lower electronic states. rev-vdW-DF2's also tested for a magnet, and the other methods have spin only where it found one. In a bond or a structure the slab's atoms are marked (s) and the layer's (l), and z is from the slab's highest atom under the layer alone. Atoms count as bonded within 1.22 times the sum of their covalent radii plus 0.1 Å, and hollows of different stacking aren't told apart. Wavenumbers are with the slab held still, so by the reduced mass the stretch of a bond to one of its atoms is too low, by up to about half where that atom is much the lighter. The layer is held still too, so the stretch of a heavy atom's bond to one of its light atoms can be several times too low. The layer's copies are spectators, and whatever the equation names is added to them. Every structure has that same count, which stay whole on the slab but are arranged anew, and its energy is taken against the layer alone, as its own search arranged it, which needn't be the lowest way. What is added can squeeze the spectators into the rest of a small cell, which can cost more than on a wide face at this coverage. Only a metal atom that is added, bare or in a complex, may bond to spectators, and not if one of its ligands is their like. Any other bond to one counts as another species, and so as another step. Whether such a layer would form, or last at a process's temperature, isn't tested here. Each reactant and product is at its lowest found, in a cell of its own with the whole layer. But Al(CH3CH(CH2)CH3)3* was sought by landing the free molecule, so a lower form may lie behind a barrier. A path may pass through such a form, and the values still count from the given one.", "the_layer_alone_in_rev-vdW-DF2": {"copies_by_their_bonds": {"C to 1 Al (×2)": 2}}, "search": "The learned potential PET-MAD began 18 scans and 40 guesses with the bonds half made, tried tops in 144 further arrangements of the spectators, and refined the lowest. A further search put DFT's top on the clean face among the spectators. DFT tried only the lowest few paths, and a lower one may exist. Moves between sites, of the spectators too, are taken to be faster than the step.", "known_errors": ["Against 15 barriers of small molecules on Ru, Rh, Ir and NiAl, derived from measurements (three are those of functionals that match molecular beams, one of them RPBE), the mean absolute error was 0.41 eV (46% of the mean size) in rev-vdW-DF2, 0.50 (55%) in r²SCAN+rVV10, 0.35 (39%) in optB88-vdW and 0.16 (18%) in RPBE. On average rev-vdW-DF2 put the 7 from the gas 0.56 eV (77%) too low, the 5 splittings on the surface 0.29 eV (31%) too low and the 3 recombinations 0.28 eV (22%) too high. In rev-vdW-DF2, 29 differences between them of over 0.2 eV (0.87 on average) were 58% off, and 86% had the right sign. So rev-vdW-DF2 missed our pass mark (0.2 eV and 25%, with differences under 50% off and 85% right in sign). RPBE met it. Trends between faces are barely tested. No measured case had a halogen, a precursor or a large ligand, or was on Mo or a silicide.", "In all 26 whole reactions that were checked against tabulated enthalpies (of metal halides, carbonyls and RuO₄), all four methods put the way from the gaseous precursor to the film too far uphill, by a mean 1.6 to 1.9 eV a molecule (47% to 57% of the mean size). Their spread doesn't show this error, and how it's shared among the steps is unknown.", "That check is of clean faces. Among spectators only two values were checked, water's binding among O on Ru and CO's barrier to burning among O on Rh (with 0.44 of a layer, against the measured 0.5), and the mean absolute error was 0.18 eV (20% of the mean size) in rev-vdW-DF2, 0.33 (37%) in r²SCAN+rVV10, 0.18 (21%) in optB88-vdW and 0.27 (30%) in RPBE. These are too few for a pass.", "A lower arrangement may exist. A fragment that is no step's reactant has seldom had such a start.", "Of 161 random states and tops on covered faces, a search twice as long from another seed found one lower by over 0.1 eV for 29 (18%), by 1.12 eV at most, and only a higher one for 25. It found one for 1 of the 2 that had none.", "In 14 random cases with no spin in the narrower cells, VASP's r²SCAN+rVV10 gave the saddles' heights over their two ends within 0.008 eV of this program's on average (1.0% of their mean size), and 0.04 eV at worst."], "outcome": "The top is a saddle that was converged on DFT's forces, with a negative curvature along its mode. DFT relaxations from its two sides gave the structures before and after it. Those could stop at 0.05 eV/Å, so either may be a shelf and no true minimum.", "top_above_the_reactants_eV": {"covered": {"rev-vdW-DF2": 1.12, "r²SCAN+rVV10": 1.15, "optB88-vdW": 1.22, "RPBE": 1.8, "range": "0.68 eV, 51% of their mean size (0.10 eV without RPBE)"}, "clean": {"rev-vdW-DF2": 0.71, "r²SCAN+rVV10": 1.01, "optB88-vdW": 0.62, "RPBE": 0.34}}, "top_above_the_free_molecule_eV": {"covered": {"rev-vdW-DF2": 0.03, "r²SCAN+rVV10": -0.01, "optB88-vdW": -0.16, "RPBE": 2.53, "range": "2.69 eV, 394% of their mean size (0.19 eV without RPBE)", "signs": "differ, but only by RPBE's"}, "clean": {"rev-vdW-DF2": -0.97, "r²SCAN+rVV10": -0.82, "optB88-vdW": -1.16, "RPBE": 0.55}}, "rise_of_the_top_from_the_clean_face_eV": {"rev-vdW-DF2": 1.0, "r²SCAN+rVV10": 0.81, "optB88-vdW": 0.99, "RPBE": 1.98, "range": "1.17 eV, 98% of their mean size (0.19 eV without RPBE)", "signs": "agree"}, "rates": {"about": "By transition-state theory, at kT/h over the highest in free energy of the top and the two sides, with no tunnelling, diffusion or count of equivalent paths. Where two fragments meet, a constant is per site, and is to be multiplied by both coverages. The adsorbate's atoms vibrate harmonically on a rigid slab, with imaginary modes and those under 50 cm⁻¹ raised to that, which understates the entropy of what is loosely bound. They leave out the layer's own vibrations and the entropy of its arrangements. The products apart have no energy here, so no rise to them is counted.", "°C": [200, 300, 400], "forward": {"rev-vdW-DF2_zero_point_change_to_the_top_eV": 0.02, "rev-vdW-DF2_prefactor_over_the_top_at_300_°C_per_s": "1.0e+11", "log10_rate_constant_per_s": {"rev-vdW-DF2": [-1.1, 1.0, 2.5], "r²SCAN+rVV10": [-1.4, 0.8, 2.3], "optB88-vdW": [-2.2, 0.1, 1.7], "RPBE": [-8.3, -4.9, -2.6], "range": [7.2, 5.9, 5.1], "range_without_RPBE": [1.1, 0.9, 0.8]}}, "from_the_gas": {"about": "Of an ideal gas that is trapped at every collision, and then either leaves or takes this step, on 15 sites a nm². It assumes a free way to where the path begins, which may be a ready hole in the layer, so the real chance may be orders of magnitude lower.", "collisions_per_site_and_s_at_10_Pa": [5700.0, 5200.0, 4800.0], "log10_chance_per_collision_if_the_way_in_is_free": {"rev-vdW-DF2": [-8.8, -8.6, -8.4], "r²SCAN+rVV10": [-8.4, -8.2, -8.1], "optB88-vdW": [-6.8, -6.9, -6.9], "RPBE": [-35.5, -30.6, -27.1], "range": [28.7, 23.7, 20.2], "range_without_RPBE": [2.0, 1.7, 1.5]}}}, "in_rev-vdW-DF2": {"apart": {"Al(CH3CH(CH2)CH3)3*": "no bond to the slab"}, "along_the_path": {"before": {"eV_against_the_top_on_the_structures_mesh": -1.1, "parting_Al1–C2_Å": 2.0, "bonded": "no bond to the slab"}, "top": {"eV_against_the_top_on_the_structures_mesh": 0.0, "parting_Al1–C2_Å": 2.37, "bonded": "Al to 1 Al; C to 1 Al (×2); H to 1 Al"}, "after": {"eV_against_the_top_on_the_structures_mesh": -0.44, "parting_Al1–C2_Å": 3.82, "bonded": "C to 1 Al; Al to a spectator's C"}}, "at_the_top": {"bonds_to_the_slab_Å": {"Al1–Al(s)": [2.99], "C2–Al(s)": [2.19], "C28–Al(s)": [2.53], "H30–Al(s)": [2.0]}, "own_bonds_Å": {"Al1–C2": 2.37, "Al1–H3": 1.94, "C2–C5": 1.55, "C5–C7": 1.53, "C5–C11": 1.52, "Al1–C15": 2.04, "C15–C18": 1.54, "C18–C20": 1.53, "C18–C24": 1.53, "Al1–C28": 2.04, "C28–C31": 1.55, "C31–C33": 1.53, "C31–C37": 1.53}, "bader_charge_e": -0.71, "bader_charges_e": {"Al1": 1.72, "C2": -0.75, "C5": 0.08, "C7": 0.02, "C11": 0.01, "C15": -0.61, "C18": 0.09, "C20": 0.02, "C24": 0.03, "C28": -0.69, "C31": 0.09, "C33": 0.02, "C37": 0.02}, "work_function_eV": {"the_layer_alone": 3.51, "with_it": 3.38}, "wavenumbers_cm-1": "62i 58 63 68 80 84 87 101 106 111 117 123 140 142 158 165 188 216 223 235 249 263 267 271 279 320 349 366 373 393 395 441 472 499 507 558 581 632 693 791 796 804 892 899 902 920 931 939 940 941 958 965 1012 1026 1033 1037 1063 1119 1137 1150 1164 1171 1177 1202 1214 1250 1296 1297 1297 1319 1322 1333 1342 1345 1346 1362 1364 1364 1379 1394 1417 1428 1431 1433 1436 1437 1445 1446 1448 1450 1452 1453 1472 2707 2817 2831 2848 2849 2852 2872 2879 2892 2917 2924 2925 2931 2940 2941 2954 2978 2983 2985 2987 2993 2996 2999 3001 3003 3019 3031", "to_the_nearest_spectators_Å": ["H39–H(l) 2.18", "Al1–H(l) 2.19"], "structure_Å": "Al1 0.00 0.00 2.34; C2 2.33 0.37 2.15; H3 1.76 0.31 3.10; H4 2.39 1.47 2.01; C5 3.70 -0.13 2.69; H6 4.45 0.01 1.89; C7 4.13 0.67 3.92; H8 5.09 0.32 4.31; H9 4.23 1.74 3.68; H10 3.38 0.58 4.72; C11 3.65 -1.62 3.02; H12 4.64 -2.00 3.33; H13 3.30 -2.21 2.16; H14 2.94 -1.81 3.85; C15 -0.27 0.48 4.31; H16 0.63 -0.05 4.70; H17 -1.11 -0.19 4.56; C18 -0.43 1.79 5.10; H19 -0.05 1.60 6.12; C20 -1.90 2.19 5.26; H21 -2.38 2.36 4.29; H22 -1.99 3.11 5.85; H23 -2.46 1.39 5.78; C24 0.41 2.93 4.52; H25 1.47 2.65 4.46; H26 0.07 3.17 3.50; H27 0.33 3.84 5.13; C28 -0.31 -2.01 2.31; H29 0.62 -2.41 1.85; H30 -1.15 -2.09 1.57; C31 -0.74 -3.02 3.41; H32 -0.67 -4.02 2.94; C33 -2.21 -2.83 3.82; H34 -2.87 -2.89 2.94; H35 -2.37 -1.86 4.31; H36 -2.51 -3.62 4.52; C37 0.17 -3.04 4.63; H38 -0.10 -3.88 5.29; H39 1.23 -3.18 4.35; H40 0.09 -2.11 5.22; Al(s) 1.92 -0.08 0.05; Al(s) -0.25 -2.31 -0.20; H(l) 2.16 -4.07 2.59; H(l) -2.01 0.86 2.52"}}, "notes": ["Al(CH3CH(CH2)CH3)3* is bound differently on the clean face (Al to 4 Al and 1 Ru; C to 1 Al (×2); H to 1 Al), so the two faces' values are of unlike states.", "The two faces' tops are bound in unlike ways, so their difference includes a change of path.", "In RPBE the reactant lies above the free molecule at this structure, so barriers and rates from that state mean little there."], "doubts": ["The barrier to getting through the layer from the gas has no estimate here, and may be what limits this step."], "run_times": ["a search for a fragment's layers with the learned potential PET-MAD (270 atoms): 7,916 s on 16 vCPUs (AMD EPYC).", "anneals by molecular dynamics, and relaxations with a learned potential, and not DFT (158 atoms): 130 s on one shared H100.", "relaxations with a learned potential, and not DFT (158 atoms): 2 s on one shared H100.", "rev-vdW-DF2 relaxation of a slab in our DFT code, 4 runs (158 atoms): 211 to 462 s each on 16 vCPUs (AMD EPYC).", "rev-vdW-DF2 single point on a slab in our DFT code, with a search for lower electronic states, 4 runs (158 to 198 atoms): 115 to 1,658 s each on 16 vCPUs (AMD EPYC, Intel Xeon).", "a search for a fragment's poses with the learned potential PET-MAD (166 atoms): 1,411 s on 16 vCPUs (AMD EPYC).", "a search for a step's saddles with the learned potential PET-MAD, 3 runs (166 to 198 atoms): 4,596 to 9,215 s each on 16 vCPUs (AMD EPYC, Intel Xeon).", "a search for a fragment's poses among spectators with the learned potential PET-MAD (198 atoms): 916 s on 16 vCPUs (Intel Xeon).", "rev-vdW-DF2 search for a saddle and its ends in our DFT code, with the learned potential PET-MAD choosing the steps (198 atoms): 2,112 s on 16 vCPUs (AMD EPYC).", "r²SCAN+rVV10 single point on a slab in our DFT code, with a search for lower electronic states, 2 runs (158 to 198 atoms): 259 to 341 s each on 16 vCPUs (AMD EPYC).", "optB88-vdW single point on a slab in our DFT code, with a search for lower electronic states, 2 runs (158 to 198 atoms): 113 to 258 s each on 16 vCPUs (AMD EPYC, Intel Xeon).", "RPBE single point on a slab in our DFT code, with a search for lower electronic states, 2 runs (158 to 198 atoms): 91 to 185 s each on 16 vCPUs (AMD EPYC, Intel Xeon).", "rev-vdW-DF2 force constants of an adsorbate by finite differences in our DFT code, 7 runs (198 atoms): 942 to 2,541 s each on 16 vCPUs (AMD EPYC, Intel Xeon)."]}